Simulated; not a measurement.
{"formula": "MnOF", "space_group": "Pm", "property": "orbital make-up of the electronic states", "method": {"name": "r²SCAN+U (U = 1.7 eV on Mn), with Löwdin's projections of the states", "program": "our DFT code", "known_error": "In our tests on eleven compounds of Cr to Ni, VASP's U, which acts on other orbitals than our DFT code's, gave the d states 1 to 9 points more of the valence edge, in one made the lowest empty state another band's, and moved the d states' centre up by up to 0.4 eV and the anion's p down by up to 0.6 in the five where those were compared, while another choice of orbitals often changes a share by 10 to 60% of itself."}, "notes": ["Our DFT code projects the states on free atoms' orbitals, made orthogonal by Löwdin's method, and our own script averages over energy, so counts and shares are approximate.", "A shell's centre is the mean energy of the middle 80% of its filled states, over all its element's atoms, and its marks are the means around their 10% and 90% points. Its count includes its share of the bonds, so a formally empty shell has one too.", "What a shell has below the lowest energy that is counted, as in the 2s bands of N, O and F, is left out, so its count can be short.", "Energies are from the Fermi level, and states are counted down to −12 eV. A shell may have gaps between its marks, so its centre is a mean and needn't be a level. Weight in a distant band can pull a mark far out, and the centre too.", "The U lowers the filled states of the shell that it acts on and raises the empty ones, so these figures depend on its size.", "Densities of states are of both spins, and are converged to about 5%, except beside narrow peaks and in dips. Those at the Fermi level are averaged over about 0.1 eV, so beside a steep edge they take in its tail.", "The rest of the states lies in shells that aren't named, such as most elements' outer s, or in no orbital, as between the atoms. Most metals' empty p shells aren't projected on, so their neighbours' counts and shares take in part of that weight.", "The remaining notes are on the crystal's structure and ground state.", "r²SCAN+U can choose the wrong magnetic order, or give one to a crystal that really has none."], "caution": "The crystal's structure or ground state is in some doubt; see the notes after the results.", "values": {"filled_shells": {"Mn 3d": {"electrons_per_atom": 4.9, "centre_eV": -4.17, "lower_mark_eV": -6.8, "upper_mark_eV": -1.4}, "O 2p": {"electrons_per_atom": 5.0, "centre_eV": -3.82, "lower_mark_eV": -6.4, "upper_mark_eV": -1.5}, "F 2p": {"electrons_per_atom": 5.7, "centre_eV": -5.61, "lower_mark_eV": -7.2, "upper_mark_eV": -3.4}}, "states_at_the_fermi_level_per_eV_per_atom": 0.059, "mean_states_per_eV_per_atom_in_ranges_from_the_fermi_level": {"−1.5 to 0 eV": 0.26, "−0.3 to 0 eV": 0.071, "0 to 0.3 eV": 0.064, "0 to 1.5 eV": 0.15}, "shares_at_the_fermi_level_percent": {"Mn 3d": 54, "O 2p": 33, "F 2p": 7, "the rest": 6}, "states_at_the_fermi_level_per_eV_per_atom_of_its_element": {"Mn 3d": 0.094, "O 2p": 0.058, "F 2p": 0.012}}, "structure": {"cell": {"a": 4.741, "b": 3.01, "c": 14.142, "beta": 96.21}, "sites": [["Mn", "1a", 0, 0, 0], ["Mn", "1a", 0.052, 0, 0.6664], ["Mn", "1a", 0.1001, 0, 0.331], ["Mn", "1b", 0.485, 0.5, 0.1638], ["Mn", "1b", 0.5256, 0.5, 0.8324], ["Mn", "1b", 0.5767, 0.5, 0.5012], ["O", "1a", 0.2972, 0, 0.1003], ["O", "1a", 0.3378, 0, 0.767], ["O", "1a", 0.3902, 0, 0.4351], ["O", "1a", 0.7052, 0, 0.9006], ["O", "1a", 0.7689, 0, 0.5658], ["O", "1b", 0.2437, 0.5, 0.2677], ["F", "1a", 0.7306, 0, 0.23], ["F", "1b", 0.1927, 0.5, 0.9382], ["F", "1b", 0.2507, 0.5, 0.6044], ["F", "1b", 0.8012, 0.5, 0.0679], ["F", "1b", 0.8551, 0.5, 0.7295], ["F", "1b", 0.8965, 0.5, 0.3898]], "relaxed_in": "r²SCAN+U (U = 1.7 eV on Mn)", "starting_structure": "a calculated one from the Materials Project"}, "ground_state": {"method": "r²SCAN+U", "program": "our DFT code", "energy_above_hull_meV_per_atom": 39, "magnetic_order": "ferrimagnetic", "kind_of_order_is_decided_in_this_method": false}, "notes_on_the_results": {"notes": ["Within 1.5 eV of the Fermi level the density of states, per eV and atom and averaged over about 0.1 eV, is highest (0.67) at the lower end of that range. Within 1.5 eV of the Fermi level it is lowest (0.047) at −0.45 eV.", "The remaining notes are on the crystal's structure and ground state.", "Another structure of this formula, one from the Materials Project in space group Cmmm, lies 26 meV per atom below the crystal.", "The magnetic order is undecided, since the lowest states are too close to rank with confidence.", "The electrons with a U may settle in several states, and this is the lowest that a search found in this cell.", "The crystal comes out as a metal with its U, which suits insulators: a U favours moments, and an order of charges or orbitals that would open a gap can be missed."]}, "run_times": {"this_property": ["Our DFT code, r²SCAN+U single point with density of states (18 atoms, 288 k-points, 1,540-point k-mesh for the density of states, spin-polarised): 4.1 min on 16 vCPUs (Intel Xeon)."]}}